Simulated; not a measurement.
{"series": "The ions of ScEt2X, in the gas", "what_changes": "the ligand X", "about": "These values are gathered from the members' own records, and the series may have further members that aren't given here. A pair of members is compared in the methods that have both. The methods disagree on it if two put it in opposite orders, each by more than any stated margin, and it's otherwise too close to tell if one is within that margin. Signs are counted likewise. A percentage is null where the mean size is within the margin. Agreement between methods doesn't show that they're right.", "quantities": [{"quantity": "the vertical ionisation energy, in eV", "methods_and_checks": ["Single points in PySCF, in a triple-zeta basis with diffuse functions (quadruple zeta for CCSD(T)), on ωB97X-D3(BJ) structures, with a shared spin–orbit shift and, unless the value is vertical, zero-point energy. A member may never have been made. The check that follows covers only the members that are marked as within it. On 24 measured vertical ionisation energies of transition metals' compounds (d⁰ and d¹⁰ halides and oxides, metallocenes and two carbonyls), ωB97M-V is off by a mean of 0.22 eV (2.3%), which passes the limit of 5% that was set beforehand, as do its trends."], "members": [{"member": "ScHEt2 (X = H)", "note": "ScHEt2 has 2 further Sc–C contacts at a bonding distance (2.55 Å) and 2 further Sc–H contacts at a bonding distance (2.23 Å).", "ωB97M-V": 8.43, "PBE0-D3(BJ)": 8.11, "r²SCAN-D4": 7.96, "B2GP-PLYP-D3(BJ)": 8.29, "CCSD(T)": 8.44}, {"member": "ScEt3 (X = Et)", "note": "ScEt3 has 3 further Sc–C contacts at a bonding distance (2.54, 2.55, 2.56 Å) and 3 further Sc–H contacts at a bonding distance (2.23, 2.24, 2.25 Å).", "ωB97M-V": 7.94, "PBE0-D3(BJ)": 7.58, "r²SCAN-D4": 7.37, "B2GP-PLYP-D3(BJ)": 7.77, "CCSD(T)": 7.95}, {"member": "ScEt2(NH2) (X = NH2, amido)", "note": "ScEt2(NH2) has 2 further Sc–C contacts at a bonding distance (2.56 Å) and 2 further Sc–H contacts at a bonding distance (2.25 Å).", "ωB97M-V": 8.05, "PBE0-D3(BJ)": 7.71, "r²SCAN-D4": 7.53, "B2GP-PLYP-D3(BJ)": 7.88, "CCSD(T)": 8.03}, {"member": "ScEt2(OH) (X = OH, hydroxo)", "note": "ScEt2(OH) has 2 further Sc–C contacts at a bonding distance (2.58 Å) and 2 further Sc–H contacts at a bonding distance (2.21 Å).", "ωB97M-V": 8.07, "PBE0-D3(BJ)": 7.74, "r²SCAN-D4": 7.56, "B2GP-PLYP-D3(BJ)": 7.9, "CCSD(T)": 8.04}], "agreement": {"margin": 0.05, "all methods": {"on_each_member's_sign": {"agree": 4, "disagree": 0}, "on_each_pair's_order": {"agree": 5, "disagree": 0, "too_close_to_tell": 1}}, "PBE0-D3(BJ) against ωB97M-V": {"on_each_member's_sign": {"agree": 4, "disagree": 0}, "on_each_pair's_order": {"agree": 5, "disagree": 0, "too_close_to_tell": 1}, "mean_difference": -0.338, "mean_absolute_difference_as_percent_of_the_mean_size": 4.2, "mean_absolute_difference_in_changes_between_members_as_percent_of_their_mean_size": 8.7}, "r²SCAN-D4 against ωB97M-V": {"on_each_member's_sign": {"agree": 4, "disagree": 0}, "on_each_pair's_order": {"agree": 5, "disagree": 0, "too_close_to_tell": 1}, "mean_difference": -0.518, "mean_absolute_difference_as_percent_of_the_mean_size": 6.4, "mean_absolute_difference_in_changes_between_members_as_percent_of_their_mean_size": 20.8}, "B2GP-PLYP-D3(BJ) against ωB97M-V": {"on_each_member's_sign": {"agree": 4, "disagree": 0}, "on_each_pair's_order": {"agree": 5, "disagree": 0, "too_close_to_tell": 1}, "mean_difference": -0.163, "mean_absolute_difference_as_percent_of_the_mean_size": 2.0, "mean_absolute_difference_in_changes_between_members_as_percent_of_their_mean_size": 6.0}, "CCSD(T) against ωB97M-V": {"on_each_member's_sign": {"agree": 4, "disagree": 0}, "on_each_pair's_order": {"agree": 5, "disagree": 0, "too_close_to_tell": 1}, "mean_difference": -0.0075, "mean_absolute_difference_as_percent_of_the_mean_size": 0.2, "mean_absolute_difference_in_changes_between_members_as_percent_of_their_mean_size": 10.1}}}, {"quantity": "the adiabatic ionisation energy, in eV", "methods_and_checks": ["Single points in PySCF, in a triple-zeta basis with diffuse functions (quadruple zeta for CCSD(T)), on ωB97X-D3(BJ) structures, with a shared spin–orbit shift and, unless the value is vertical, zero-point energy. A member may never have been made. Each ion has the lowest form that any start reached. Other isomers weren't searched for, and may lie lower. The check that follows covers only the members that are marked as within it. On 23 measured adiabatic ionisation energies of transition metals' compounds (small oxides, carbonyls, Cp compounds and three monofluorides), ωB97M-V is off by a mean of 0.22 eV (2.9%), which passes the limit of 5% that was set beforehand, as do its trends."], "members": [{"member": "ScHEt2 (X = H)", "note": "ScHEt2 has 2 further Sc–C contacts at a bonding distance (2.55 Å) and 2 further Sc–H contacts at a bonding distance (2.23 Å).", "ωB97M-V": 7.59, "PBE0-D3(BJ)": 7.43, "r²SCAN-D4": 7.32, "B2GP-PLYP-D3(BJ)": 7.52, "CCSD(T)": 7.64}, {"member": "ScEt3 (X = Et)", "note": "ScEt3 has 3 further Sc–C contacts at a bonding distance (2.54, 2.55, 2.56 Å) and 3 further Sc–H contacts at a bonding distance (2.23, 2.24, 2.25 Å).", "ωB97M-V": 7.16, "PBE0-D3(BJ)": 6.98, "r²SCAN-D4": 6.87, "B2GP-PLYP-D3(BJ)": 7.09, "CCSD(T)": 7.23}, {"member": "ScEt2(NH2) (X = NH2, amido)", "note": "ScEt2(NH2) has 2 further Sc–C contacts at a bonding distance (2.56 Å) and 2 further Sc–H contacts at a bonding distance (2.25 Å).", "ωB97M-V": 7.28, "PBE0-D3(BJ)": 7.11, "r²SCAN-D4": 6.99, "B2GP-PLYP-D3(BJ)": 7.2, "CCSD(T)": 7.32}, {"member": "ScEt2(OH) (X = OH, hydroxo)", "note": "ScEt2(OH) has 2 further Sc–C contacts at a bonding distance (2.58 Å) and 2 further Sc–H contacts at a bonding distance (2.21 Å).", "ωB97M-V": 7.31, "PBE0-D3(BJ)": 7.15, "r²SCAN-D4": 7.03, "B2GP-PLYP-D3(BJ)": 7.24, "CCSD(T)": 7.35}], "agreement": {"margin": 0.05, "all methods": {"on_each_member's_sign": {"agree": 4, "disagree": 0}, "on_each_pair's_order": {"agree": 5, "disagree": 0, "too_close_to_tell": 1}}, "PBE0-D3(BJ) against ωB97M-V": {"on_each_member's_sign": {"agree": 4, "disagree": 0}, "on_each_pair's_order": {"agree": 5, "disagree": 0, "too_close_to_tell": 1}, "mean_difference": -0.167, "mean_absolute_difference_as_percent_of_the_mean_size": 2.3, "mean_absolute_difference_in_changes_between_members_as_percent_of_their_mean_size": 5.3}, "r²SCAN-D4 against ωB97M-V": {"on_each_member's_sign": {"agree": 4, "disagree": 0}, "on_each_pair's_order": {"agree": 5, "disagree": 0, "too_close_to_tell": 1}, "mean_difference": -0.282, "mean_absolute_difference_as_percent_of_the_mean_size": 3.9, "mean_absolute_difference_in_changes_between_members_as_percent_of_their_mean_size": 5.3}, "B2GP-PLYP-D3(BJ) against ωB97M-V": {"on_each_member's_sign": {"agree": 4, "disagree": 0}, "on_each_pair's_order": {"agree": 5, "disagree": 0, "too_close_to_tell": 1}, "mean_difference": -0.0725, "mean_absolute_difference_as_percent_of_the_mean_size": 1.0, "mean_absolute_difference_in_changes_between_members_as_percent_of_their_mean_size": 2.3}, "CCSD(T) against ωB97M-V": {"on_each_member's_sign": {"agree": 4, "disagree": 0}, "on_each_pair's_order": {"agree": 5, "disagree": 0, "too_close_to_tell": 1}, "mean_difference": 0.05, "mean_absolute_difference_as_percent_of_the_mean_size": 0.7, "mean_absolute_difference_in_changes_between_members_as_percent_of_their_mean_size": 7.6}}}, {"quantity": "the adiabatic electron affinity, in eV", "methods_and_checks": ["Single points in PySCF, in a triple-zeta basis with diffuse functions (quadruple zeta for CCSD(T)), on ωB97X-D3(BJ) structures, with a shared spin–orbit shift and, unless the value is vertical, zero-point energy. A member may never have been made. Each ion has the lowest form that any start reached. Other isomers weren't searched for, and may lie lower. The check that follows covers only the members that are marked as within it. On 36 measured adiabatic electron affinities of transition metals' compounds (mostly oxides and carbonyls, with only two halides), ωB97M-V is off by a mean of 0.20 eV (9.8%), which passes the limit of 12% that was set beforehand, as do its trends."], "members": [{"member": "ScHEt2 (X = H)", "note": "ScHEt2 has 2 further Sc–C contacts at a bonding distance (2.55 Å) and 2 further Sc–H contacts at a bonding distance (2.23 Å). ScHEt2⁻ has 2 stretched or broken Sc–H bonds (3.26, 3.32 Å). So this value isn't comparable with an intact ion's.", "ωB97M-V": 0.35, "PBE0-D3(BJ)": 0.48, "r²SCAN-D4": 0.48, "B2GP-PLYP-D3(BJ)": 0.44, "CCSD(T)": 0.48}, {"member": "ScEt3 (X = Et)", "note": "ScEt3 has 3 further Sc–C contacts at a bonding distance (2.54, 2.55, 2.56 Å) and 3 further Sc–H contacts at a bonding distance (2.23, 2.24, 2.25 Å). ScEt3⁻ has 3 stretched or broken Sc–H bonds (3.19, 3.34, 3.36 Å). So this value isn't comparable with an intact ion's.", "ωB97M-V": 0.27, "PBE0-D3(BJ)": 0.42, "r²SCAN-D4": 0.37, "B2GP-PLYP-D3(BJ)": 0.37, "CCSD(T)": 0.44}, {"member": "ScEt2(NH2) (X = NH2, amido)", "note": "ScEt2(NH2) has 2 further Sc–C contacts at a bonding distance (2.56 Å) and 2 further Sc–H contacts at a bonding distance (2.25 Å). ScEt2(NH2)⁻ has 2 stretched or broken Sc–H bonds (3.29, 3.39 Å). So this value isn't comparable with an intact ion's.", "ωB97M-V": 0.18, "PBE0-D3(BJ)": 0.32, "r²SCAN-D4": 0.29, "B2GP-PLYP-D3(BJ)": 0.29, "CCSD(T)": 0.36}, {"member": "ScEt2(OH) (X = OH, hydroxo)", "note": "ScEt2(OH) has 2 further Sc–C contacts at a bonding distance (2.58 Å) and 2 further Sc–H contacts at a bonding distance (2.21 Å). ScEt2(OH)⁻ has 2 stretched or broken Sc–H bonds (3.33, 3.43 Å). So this value isn't comparable with an intact ion's.", "ωB97M-V": 0.24, "PBE0-D3(BJ)": 0.39, "r²SCAN-D4": 0.37, "B2GP-PLYP-D3(BJ)": 0.34, "CCSD(T)": 0.4}], "agreement": {"margin": 0.05, "all methods": {"on_each_member's_sign": {"agree": 4, "disagree": 0}, "on_each_pair's_order": {"agree": 3, "disagree": 0, "too_close_to_tell": 3}}, "PBE0-D3(BJ) against ωB97M-V": {"on_each_member's_sign": {"agree": 4, "disagree": 0}, "on_each_pair's_order": {"agree": 5, "disagree": 0, "too_close_to_tell": 1}, "mean_difference": 0.143, "mean_absolute_difference_as_percent_of_the_mean_size": 54.8, "mean_absolute_difference_in_changes_between_members_as_percent_of_their_mean_size": 13.0}, "r²SCAN-D4 against ωB97M-V": {"on_each_member's_sign": {"agree": 4, "disagree": 0}, "on_each_pair's_order": {"agree": 5, "disagree": 0, "too_close_to_tell": 1}, "mean_difference": 0.117, "mean_absolute_difference_as_percent_of_the_mean_size": 45.2, "mean_absolute_difference_in_changes_between_members_as_percent_of_their_mean_size": 20.4}, "B2GP-PLYP-D3(BJ) against ωB97M-V": {"on_each_member's_sign": {"agree": 4, "disagree": 0}, "on_each_pair's_order": {"agree": 4, "disagree": 0, "too_close_to_tell": 2}, "mean_difference": 0.1, "mean_absolute_difference_as_percent_of_the_mean_size": 38.5, "mean_absolute_difference_in_changes_between_members_as_percent_of_their_mean_size": 11.1}, "CCSD(T) against ωB97M-V": {"on_each_member's_sign": {"agree": 4, "disagree": 0}, "on_each_pair's_order": {"agree": 3, "disagree": 0, "too_close_to_tell": 3}, "mean_difference": 0.16, "mean_absolute_difference_as_percent_of_the_mean_size": 61.5, "mean_absolute_difference_in_changes_between_members_as_percent_of_their_mean_size": 29.6}}}, {"quantity": "the peak of the total cross section for ionisation by electrons, in Å²", "methods_and_checks": ["The binary-encounter-Bethe (BEB) model, on PySCF's Hartree–Fock orbitals with its threshold moved to DFT's ionisation energy, or on G₀W₀'s levels from ωB97X-D3(BJ). Both have core potentials beyond Ne. On 1 measured peak cross section of a transition metal's compound, BEB on Hartree–Fock's levels is off by 0.30 Å² (2.0%), but that is too few to judge."], "members": [{"member": "ScHEt2 (X = H)", "note": "ScHEt2 has 2 further Sc–C contacts at a bonding distance (2.55 Å) and 2 further Sc–H contacts at a bonding distance (2.23 Å).", "BEB on Hartree–Fock's levels": 15.7, "BEB on G₀W₀'s levels": 17.4}, {"member": "ScEt3 (X = Et)", "note": "ScEt3 has 3 further Sc–C contacts at a bonding distance (2.54, 2.55, 2.56 Å) and 3 further Sc–H contacts at a bonding distance (2.23, 2.24, 2.25 Å).", "BEB on Hartree–Fock's levels": 21.5, "BEB on G₀W₀'s levels": 23.8}, {"member": "ScEt2(NH2) (X = NH2, amido)", "note": "ScEt2(NH2) has 2 further Sc–C contacts at a bonding distance (2.56 Å) and 2 further Sc–H contacts at a bonding distance (2.25 Å).", "BEB on Hartree–Fock's levels": 17.9, "BEB on G₀W₀'s levels": 20.2}, {"member": "ScEt2(OH) (X = OH, hydroxo)", "note": "ScEt2(OH) has 2 further Sc–C contacts at a bonding distance (2.58 Å) and 2 further Sc–H contacts at a bonding distance (2.21 Å).", "BEB on Hartree–Fock's levels": 16.9, "BEB on G₀W₀'s levels": 19.1}], "agreement": {"BEB on G₀W₀'s levels against BEB on Hartree–Fock's levels": {"on_each_member's_sign": {"agree": 4, "disagree": 0}, "on_each_pair's_order": {"agree": 6, "disagree": 0}, "mean_difference": 2.13, "mean_absolute_difference_as_percent_of_the_mean_size": 11.8, "mean_absolute_difference_in_changes_between_members_as_percent_of_their_mean_size": 10.3}}}, {"quantity": "the mean static electronic polarisability, in Å³", "methods_and_checks": ["ωB97M-V without its VV10 term, in PySCF, with all electrons in x2c-TZVPPall and diffuse functions. The polarisability is the electronic part alone, from the dipole in small static fields. The check that follows covers only the members that are marked as within it. On 16 measured polarisabilities (of hydrides, halides, three metallocenes and OsO4), ωB97M-V is off by a mean of 0.31 Å³ (3.6%), which passes the limit of 6% that was set beforehand, as do its trends."], "members": [{"member": "ScHEt2 (X = H)", "note": "ScHEt2 has 2 further Sc–C contacts at a bonding distance (2.55 Å) and 2 further Sc–H contacts at a bonding distance (2.23 Å).", "ωB97M-V": 13.8}, {"member": "ScEt3 (X = Et)", "note": "ScEt3 has 3 further Sc–C contacts at a bonding distance (2.54, 2.55, 2.56 Å) and 3 further Sc–H contacts at a bonding distance (2.23, 2.24, 2.25 Å).", "ωB97M-V": 17.1}, {"member": "ScEt2(NH2) (X = NH2, amido)", "note": "ScEt2(NH2) has 2 further Sc–C contacts at a bonding distance (2.56 Å) and 2 further Sc–H contacts at a bonding distance (2.25 Å).", "ωB97M-V": 14.7}, {"member": "ScEt2(OH) (X = OH, hydroxo)", "note": "ScEt2(OH) has 2 further Sc–C contacts at a bonding distance (2.58 Å) and 2 further Sc–H contacts at a bonding distance (2.21 Å).", "ωB97M-V": 13.7}]}]}